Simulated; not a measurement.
{"formula": "C10H16N8O3", "space_group": "I4_1", "property": "relaxed structure and formation energy", "method": {"name": "r²SCAN+rVV10", "program": "dft", "known_error": "On molecular and organic crystals with hydrogen in our tests, none with a Hubbard U, it put 14 formation energies 0.1 eV per atom below their measured enthalpies, and made volumes 5% too small, on average. Its competing phases and elements may have used any of our builds. Put on one zero, their energies agreed within 0.13 meV per atom in nine of ten, but about one magnetic run in fifty ended in another state."}, "notes": ["The hull is built from a list of measured and predicted phases of these elements, in the same method. Most of those were relaxed by a learned potential and then loosely by DFT, which in a few left the potential's cell as it was.", "The formation energy leaves out zero-point energy, which matters with so much hydrogen, and in our tests those of compounds rich in N–H bonds lay 0.06 to 0.19 eV per atom below their measured enthalpies.", "The cohesive energy is relative to free atoms, and not to free molecules.", "An organic compound can lie far above the hull and still keep, since its bonds change only over high barriers.", "The groups are judged by their atoms' distances, and leave out bonds to metals.", "A label such as C1 counts that element's sites, in the structure's order.", "The formation energy is relative to graphite, H₂ molecules, O₂ molecules and N₂ molecules.", "Our list of phases has no other structure of this formula, so none was compared.", "In a crystal of molecules, the gap in r²SCAN+rVV10 was typically 35 to 45% narrower than by G₀W₀ in our tests."], "structure": {"cell": {"a": 9.565, "c": 13.747}, "sites": [["C", "8b", 0.002, 0.2151, -0.0064], ["C", "8b", 0.0286, 0.0696, 0.7437], ["C", "8b", 0.051, 0.2928, 0.7533], ["C", "8b", 0.0614, 0.804, 0.0945], ["C", "8b", 0.1837, 0.2401, 0.75], ["H", "8b", 0.0061, 0.9197, 0.3609], ["H", "8b", 0.0196, 0.4004, 0.7593], ["H", "8b", 0.0403, 0.6763, 0.481], ["H", "8b", 0.061, 0.1219, 0.9731], ["H", "8b", 0.0796, 0.7693, 0.9396], ["H", "8b", 0.0758, 0.7143, 0.2824], ["H", "8b", 0.1707, 0.7865, 0.4607], ["H", "8b", 0.212, 0.2856, 0.4998], ["O", "4a", 0, 0, 0.3171], ["O", "8b", 0.009, 0.7485, 0.1669], ["N", "8b", 0.0453, 0.8125, 0.749], ["N", "8b", 0.0801, 0.7467, 0.4323], ["N", "8b", 0.0981, 0.3311, -0.0068], ["N", "8b", 0.1131, 0.6734, 0.3463]], "relaxed_in": "r²SCAN+rVV10", "before_relaxation": {"source": "a measured one from the Crystallography Open Database", "space_group": "I4_1", "cell": {"a": 9.745, "c": 14.176}, "sites": [["C", "8b", 0.006, 0.2194, 0], ["C", "8b", 0.0272, 0.0694, 0.75], ["C", "8b", 0.0462, 0.2872, 0.7574], ["C", "8b", 0.0589, 0.7998, 0.0967], ["C", "8b", 0.1758, 0.2393, 0.7553], ["H", "8b", 0.003, 0.9309, 0.3518], ["H", "8b", 0.0218, 0.3827, 0.7601], ["H", "8b", 0.0402, 0.6858, 0.4691], ["H", "8b", 0.0547, 0.1374, 0.9825], ["H", "8b", 0.065, 0.7652, 0.954], ["H", "8b", 0.0809, 0.6945, 0.2905], ["H", "8b", 0.1584, 0.7767, 0.4541], ["H", "8b", 0.2071, 0.2586, 0.5077], ["O", "4a", 0, 0, 0.3153], ["O", "8b", 0.013, 0.7453, 0.1676], ["N", "8b", 0.0473, 0.817, 0.7538], ["N", "8b", 0.0819, 0.7422, 0.4276], ["N", "8b", 0.0991, 0.3361, 0], ["N", "8b", 0.1164, 0.6668, 0.3462]]}}, "values": {"formation_energy_eV_per_atom": -0.224, "energy_above_hull_meV_per_atom": 204, "cohesive_energy_eV_per_atom": 4.59, "band_gap_eV": 3.4, "gap_is_direct": false, "least_direct_gap_eV": 3.46, "density_g_per_cm3": 1.56, "volume_Å3_per_atom": 8.5, "magnetic_order": "none", "covalent_groups_of_non_metals_per_formula_unit": {"C10H14N8O2": 1, "H2O": 1}, "dimensions_of_bonding": 0, "is_polar": true, "nearest_neighbours_Å": {"H–O": 0.98, "H–N": 1.02, "C–H": 1.08, "C–O": 1.23, "C–N": 1.33}, "neighbours": {"C1": "2 H at 1.09 Å (108° apart), 1 N at 1.44 Å and 1 C at 1.52 Å (N–C–C 110°)", "C2": "2 N at 1.33 and 1.37 Å and 1 C at 1.44 Å", "C3 and C5": "1 H at 1.08 Å, 1 N at 1.37 Å and 1 C at 1.37 Å (N–C–C 106 to 111°)", "C4": "1 O at 1.23 Å, 1 N at 1.33 Å (O–C–N 124°) and 1 C at 1.52 Å", "H1": "1 O at 0.98 Å, facing 1 N at 2.05 Å (O–H···N 162°)", "H2, H4, H5 and H8": "1 C at 1.08 to 1.09 Å", "H3": "1 N at 1.02 Å, facing 1 O at 2.10 Å (N–H···O 165°)", "H6": "1 N at 1.03 Å, facing 1 O at 1.74 Å (N–H···O 168°)", "H7": "1 N at 1.02 Å, facing 1 N at 2.17 Å (N–H···N 154°)", "O1": "2 H at 0.98 Å (104° apart)", "O2": "1 C at 1.23 Å", "N1": "2 C at 1.33 and 1.37 Å (106° apart)", "N2": "2 H at 1.02 Å (108° apart) and 1 N at 1.41 Å", "N3": "3 C (2 at 1.37 and 1 at 1.44 Å)", "N4": "1 H at 1.03 Å, 1 C at 1.33 Å and 1 N at 1.41 Å (C–N–N 123°)"}, "lowest_mixture_of_other_formulas": [{"formula": "NH4CH2O2N", "space_group": "Ibam", "share_of_atoms": 0.446, "formation_energy_eV_per_atom": -0.731, "structure_is_from": "the Materials Project"}, {"formula": "C3H6N6", "space_group": "P2_1/c", "share_of_atoms": 0.27, "formation_energy_eV_per_atom": -0.23}, {"formula": "C", "share_of_atoms": 0.176}, {"formula": "NH3", "space_group": "P2_13", "share_of_atoms": 0.108, "formation_energy_eV_per_atom": -0.365, "structure_is_from": "the Materials Project"}], "energy_above_that_mixture_meV_per_atom": 204}, "measured": ["Measured at an unlisted temperature: a = 9.745 Å and c = 14.176 Å (Barnett et al., Acta Crystallographica C, 2002; COD 2012950). The relaxed volume is 6.6% smaller. In the measured cell, the relaxed fractional coordinates put every atom but H within 0.12 Å of its measured place, and every H within 0.28 Å. A measured place of H is often rough, above all where it was found with X-rays, which hardly see H and put it too near the atom that it is bonded to."], "notes_on_the_results": {"notes": ["DFT reaches this structure both by itself and after a learned potential has taken the relaxation's first steps. No distortion of lower symmetry was looked for, except any that an order of spins or orbitals brings, so the crystal may be unstable against one.", "Its volume ends 7% smaller than in the measured structure from which it began. The calculation leaves out thermal and zero-point expansion.", "The strongest bonds, judged by their lengths, form separate C₁₀H₁₄O₂N₈ and H₂O groups, and the shortest contact between those is H–O at 1.74 Å. That joins two of one kind of part, and not parts of different kinds. Between atoms other than H it is O–N at 2.75 Å.", "No moments survive from a start with parallel spins.", "The band gap is indirect, from the zone-boundary point k = (0, 0, 1) to Γ. The least direct gap lies at a point near k = (0, 0, 0.56). Here k is in the reciprocal axes of the conventional cell."]}, "run_times": {"relaxation_and_ground_state": ["The learned potential PET-MAD, first guess at the structure, which DFT may not use (74 atoms): 26 s on 4 vCPUs (AMD EPYC).", "r²SCAN+rVV10 single point, 2 runs (74 atoms, 16 k-points, spin-polarised): 11 to 13 s each on 16 vCPUs (Intel Xeon).", "r²SCAN+rVV10 relaxation, 3 runs (74 atoms): from 16 s (2×2×2 k-mesh, 11 steps) to 54 s (16 k-points, 12 steps) on 16 vCPUs (Intel Xeon), summing to 98 s.", "r²SCAN+rVV10 single point with band energies, 2 runs (74 atoms, 16 k-points): 19 s (bands at 34 k-points) and 25 s (bands at 12 k-points) on 16 vCPUs (Intel Xeon).", "Together these used 46 vCPU-minutes."]}}